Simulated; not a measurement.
{"material": "amorphous SiO₂/largely crystalline HfO₂ with an oxide layer of 50% Lu and 50% Yb", "family": "dipole layers between amorphous silica and largely crystalline hafnia", "design": {"dopant": "Lu", "codopant": "Yb", "share": 50}, "added_cations_1e14_per_cm2": {"Lu": 3.63, "Yb": 3.63}, "method": "Learned potentials made this structure. NEP89 quenched the two films, and PET-MAD relaxed them, and then, with every mass set to 25 u, melted the middle of the stack at 5000 K, held it at 3200 K for 4.5 ps, cooled it to 1400 K in 9 ps and then to 100 K, and relaxed it. r²SCAN in VASP at 420 eV (PAW, Γ point, dipole correction) then relaxed it for up to 12 steps, towards 0.12 eV/Å. Atoms tagged 0 stayed where the potentials put them, and those tagged 2 moved as one body. A threshold shift is the vacuum step of a blank, which is the same stack with a layer of HfO₂, less this stack's. The learned potential is poor for open 4f shells, so it melted Lu in place of Yb, and only the DFT relaxation tells the two apart. There Yb is trivalent, with its 4f electrons held in the core, so their levels are left out of the gap. Our DFT code has no PAW file of Eu, Gd or Yb with 4f in the core, so VASP calculated these cells. The undoped ones are our DFT code's.", "check_against_measurements": "This method missed its check: for six elements, differences between mean shifts were 0.32 V off, where 0.25 was allowed and predicting no change gives 0.44. That supports a large change's direction, and not its size. The other quantities are unchecked. No measured shift was compared for Lu. No measured shift was compared for Yb.", "limits": "There is no silicon channel, gate metal or fixed charge, and the layer was put at the interface by hand. The potentials have no explicit long-range electrostatics. PET-MAD's energies favour large dipoles more than r²SCAN's do, so it probably exaggerates differences between layers. The slab's free faces can set its gap. The melt's height is fixed by an assumed volume for each oxide, which the added thickness mostly repeats.", "note": "This is one small glass. Its step scatters from glass to glass by 0.6 to 1.2 V, depending on the layer, so only the mean of many is a prediction. A state's shares are of its weight inside VASP's PAW spheres, and another division would give other shares.", "zero_of_the_shifts": "The blank only adds HfO₂ to HfO₂, which should shift nothing, yet its vacuum step lies 0.26 ± 0.05 V from that of the stack with no layer, for an unknown cause. So the zero of these shifts is unsure by about that much, and those from the blank were mostly more negative than the measured ones.", "threshold_shift_of_all_cells_V": {"mean": -0.288, "standard_error": 0.083, "cells": 128, "mean_from_the_stack_with_no_layer": -0.023}, "r2SCAN": {"vacuum_step_hafnia_less_silica_eV": -1.699, "slab_gap_eV": 3.704, "highest_filled_state_shares": {"O": 0.94, "Si": 0.0, "Hf": 0.01, "Yb": 0.01, "Lu": 0.03}, "lowest_empty_state_shares": {"O": 0.14, "Si": 0.0, "Hf": 0.86, "Yb": 0.0, "Lu": 0.0}, "threshold_shift_V": 0.285, "largest_force_left_eV_per_angstrom": 0.098, "dopants": {"Lu": {"effective_coordination_number": 4.62, "oxygen_bond_angstrom": 2.157, "share_of_its_oxygens_on_Si": 0.76, "share_of_its_oxygens_on_Hf": 0.29}, "Yb": {"effective_coordination_number": 5.36, "oxygen_bond_angstrom": 2.195, "share_of_its_oxygens_on_Si": 0.41, "share_of_its_oxygens_on_Hf": 0.64}}, "Si_O_Si_bridges": 39, "oxygens_on_one_Si": 18, "O_O_bonds": 0}, "structure_from_the_learned_potentials": {"cell_angstrom": [10.5, 10.5, 29.0], "elements": "O O O O O Si Si O Si Si Si O Si Si O O O Si O Si Si O O Si Si Si O O O O O Si O O O O O O O O Si O O O Si O O O O O O O O Si O O O Si Si O Si Si Si O Si O Si O O O O O Hf O O O Hf O Hf O O O O O O O Hf O O O Hf Hf O O O O Hf O O O O O O Hf Hf O Hf O Hf O O Hf O O Hf Hf O O Hf O Hf O Hf O Hf O Hf O O Hf O Hf O O Hf O O O O O O O Hf Hf Yb O O O Yb O O Lu O Lu O O O O Yb Lu O O Lu Yb", "tags": "10101100000011110010110100110001001100111010000101011100101101001011011021122222121211221221222121211111111222211122211221121112221212122121121111111111111111111111", "positions_angstrom": [[3.872, 10.363, 14.457], [6.463, 9.793, 5.211], [7.011, 2.337, 14.965], [7.145, 3.904, 5.592], [0.971, 4.423, 19.057], [9.345, 0.858, 8.973], [5.062, 9.721, 6.049], [4.737, 3.018, 6.135], [2.286, 0.317, 6.128], [1.471, 7.931, 7.397], [6.609, 5.971, 8.484], [3.157, 4.156, 7.865], [3.184, 6.298, 11.155], [2.362, 9.969, 14.875], [1.352, 8.296, 8.999], [3.664, 5.055, 12.075], [5.326, 6.929, 8.109], [5.747, 4.28, 6.326], [9.357, 7.617, 18.094], [3.699, 2.698, 7.324], [1.211, 9.68, 9.869], [1.963, 3.9, 14.073], [3.79, 0.089, 5.492], [3.413, 4.328, 13.482], [8.681, 3.822, 6.16], [6.807, 9.943, 8.478], [10.176, 10.205, 9.711], [4.391, 7.337, 10.836], [4.597, 8.189, 5.939], [6.177, 4.528, 7.877], [0.676, 4.201, 8.504], [3.432, 1.529, 9.81], [8.748, 3.639, 7.779], [8.982, 10.395, 5.272], [1.327, 7.242, 18.893], [6.676, 6.24, 10.075], [1.889, 9.407, 6.84], [8.011, 6.479, 7.763], [9.634, 2.262, 9.745], [7.712, 0.674, 9.043], [2.175, 4.217, 9.133], [4.516, 2.015, 8.543], [7.331, 4.853, 13.103], [9.978, 0.842, 7.488], [9.97, 1.032, 5.872], [5.452, 10.163, 7.588], [8.366, 7.775, 5.449], [2.465, 2.871, 10.01], [2.732, 6.909, 7.145], [1.218, 9.323, 11.448], [0.962, 0.732, 5.264], [1.381, 0.686, 14.474], [2.364, 0.28, 9.496], [1.085, 8.149, 12.537], [9.45, 2.54, 5.512], [2.49, 1.681, 7.002], [6.693, 7.878, 12.127], [7.912, 9.303, 5.79], [6.019, 7.661, 10.702], [6.377, 8.945, 9.715], [9.066, 6.73, 6.503], [7.299, 7.457, 16.172], [4.341, 6.862, 6.8], [4.889, 5.607, 5.895], [7.896, 1.734, 13.738], [9.337, 5.275, 5.822], [9.705, 3.784, 9.077], [1.821, 8.653, 13.91], [0.046, 7.358, 6.834], [2.527, 5.604, 9.854], [3.898, 5.275, 14.745], [7.828, 9.237, 7.423], [9.663, 9.466, 22.249], [1.079, 5.949, 16.402], [4.3, 0.695, 18.021], [0.276, 0.716, 21.97], [6.995, 7.716, 23.34], [5.843, 2.466, 23.779], [4.404, 2.464, 22.26], [3.035, 9.458, 23.722], [9.583, 0.689, 18.287], [0.591, 5.967, 23.785], [3.544, 4.848, 18.008], [5.844, 5.97, 23.779], [4.516, 3.138, 13.509], [9.156, 4.255, 18.0], [6.996, 4.217, 23.345], [3.034, 5.961, 23.733], [4.294, 9.495, 20.171], [0.277, 4.214, 21.973], [9.66, 2.466, 22.252], [2.991, 7.924, 19.669], [2.998, 0.715, 21.774], [5.524, 4.214, 21.964], [3.035, 2.457, 23.738], [3.942, 5.941, 20.164], [9.662, 5.966, 22.248], [1.374, 3.086, 16.612], [0.592, 2.464, 23.789], [9.562, 2.061, 16.253], [1.753, 2.116, 19.199], [6.435, 6.456, 15.222], [9.404, 2.549, 20.061], [5.519, 2.361, 17.963], [10.47, 5.926, 18.212], [1.946, 9.254, 16.296], [8.09, 0.691, 19.639], [5.525, 7.712, 21.954], [4.406, 5.962, 22.259], [3.001, 7.702, 21.774], [8.282, 2.47, 23.717], [8.077, 7.68, 19.647], [6.983, 9.426, 19.414], [4.225, 2.585, 19.943], [1.744, 7.712, 23.359], [1.742, 4.211, 23.365], [8.251, 4.216, 21.76], [9.411, 9.371, 20.145], [5.334, 5.954, 18.579], [8.251, 0.72, 21.76], [6.992, 0.717, 23.343], [9.351, 5.935, 20.089], [2.63, 4.54, 16.21], [8.282, 9.467, 23.71], [2.76, 4.033, 19.692], [6.892, 2.366, 19.688], [3.125, 0.709, 19.642], [2.999, 4.204, 21.781], [0.592, 9.464, 23.786], [4.408, 9.463, 22.251], [8.75, 7.147, 15.479], [1.744, 0.712, 23.361], [9.193, 2.651, 13.25], [0.279, 7.717, 21.965], [7.918, 4.172, 19.64], [5.844, 9.466, 23.773], [8.283, 5.97, 23.712], [1.892, 9.688, 19.452], [8.253, 7.714, 21.758], [6.939, 0.897, 17.606], [6.76, 6.0, 20.004], [5.522, 0.716, 21.958], [10.468, 2.627, 18.11], [8.452, 0.35, 16.219], [0.22, 9.296, 18.263], [10.167, 7.611, 13.145], [6.868, 7.142, 17.75], [9.833, 9.489, 16.285], [0.314, 7.85, 15.356], [6.922, 1.738, 12.421], [6.365, 4.277, 18.11], [5.96, 4.242, 14.888], [9.116, 4.666, 10.26], [7.932, 6.831, 13.407], [1.956, 6.926, 11.97], [4.203, 1.152, 11.143], [4.619, 3.201, 16.393], [6.963, 9.074, 16.167], [8.039, 3.565, 11.672], [0.432, 2.425, 14.662], [4.3, 7.694, 18.152], [8.409, 0.294, 14.226], [4.87, 1.13, 13.063], [5.577, 9.453, 17.83]]}, "structure_after_r2SCAN": {"cell_angstrom": [10.5, 10.5, 29.0], "elements": "O O O O O Si Si O Si Si Si O Si Si O O O Si O Si Si O O Si Si Si O O O O O Si O O O O O O O O Si O O O Si O O O O O O O O Si O O O Si Si O Si Si Si O Si O Si O O O O O Hf O O O Hf O Hf O O O O O O O Hf O O O Hf Hf O O O O Hf O O O O O O Hf Hf O Hf O Hf O O Hf O O Hf Hf O O Hf O Hf O Hf O Hf O Hf O O Hf O Hf O O Hf O O O O O O O Hf Hf Yb O O O Yb O O Lu O Lu O O O O Yb Lu O O Lu Yb", "tags": "10101100000011110010110100110001001100111010000101011100101101001011011021122222121211221221222121211111111222211122211221121112221212122121121111111111111111111111", "positions_angstrom": [[4.276, 10.415, 14.33], [6.463, 9.793, 5.211], [7.572, 2.503, 15.036], [7.145, 3.904, 5.592], [1.627, 4.594, 19.073], [9.372, 0.872, 8.99], [5.062, 9.721, 6.049], [4.737, 3.018, 6.135], [2.286, 0.317, 6.128], [1.471, 7.931, 7.397], [6.609, 5.971, 8.484], [3.157, 4.156, 7.865], [3.354, 6.292, 11.149], [2.771, 10.073, 14.814], [1.368, 8.322, 8.992], [4.0, 5.066, 11.991], [5.326, 6.929, 8.109], [5.747, 4.28, 6.326], [10.055, 7.783, 18.031], [3.699, 2.698, 7.324], [1.288, 9.707, 9.863], [2.481, 3.999, 14.071], [3.79, 0.089, 5.492], [3.918, 4.397, 13.443], [8.681, 3.822, 6.16], [6.807, 9.943, 8.478], [10.264, 10.278, 9.753], [4.504, 7.392, 10.832], [4.597, 8.189, 5.939], [6.177, 4.528, 7.877], [0.676, 4.201, 8.504], [3.485, 1.568, 9.834], [8.748, 3.639, 7.779], [8.982, 10.395, 5.272], [2.001, 7.41, 18.92], [6.722, 6.235, 10.071], [1.889, 9.407, 6.84], [8.011, 6.479, 7.763], [9.627, 2.3, 9.751], [7.743, 0.659, 9.045], [2.185, 4.23, 9.142], [4.516, 2.015, 8.543], [7.736, 5.04, 13.201], [9.978, 0.842, 7.488], [9.97, 1.032, 5.872], [5.452, 10.163, 7.588], [8.366, 7.775, 5.449], [2.48, 2.884, 10.023], [2.732, 6.909, 7.145], [1.387, 9.318, 11.423], [0.962, 0.732, 5.264], [1.845, 0.848, 14.463], [2.462, 0.293, 9.516], [1.352, 8.192, 12.549], [9.45, 2.54, 5.512], [2.49, 1.681, 7.002], [6.89, 7.882, 12.111], [7.912, 9.303, 5.79], [6.134, 7.668, 10.72], [6.428, 8.95, 9.72], [9.066, 6.73, 6.503], [7.757, 7.674, 16.19], [4.341, 6.862, 6.8], [4.889, 5.607, 5.895], [8.359, 1.853, 13.765], [9.337, 5.275, 5.822], [9.71, 3.804, 9.061], [2.12, 8.784, 13.874], [0.046, 7.358, 6.834], [2.582, 5.596, 9.902], [4.435, 5.378, 14.67], [7.828, 9.237, 7.423], [10.336, 9.686, 22.198], [1.652, 6.12, 16.391], [4.953, 0.915, 18.011], [0.949, 0.936, 21.918], [7.667, 7.936, 23.289], [6.516, 2.686, 23.728], [5.076, 2.684, 22.208], [3.708, 9.678, 23.67], [10.266, 0.899, 18.282], [1.264, 6.187, 23.734], [4.149, 5.096, 17.961], [6.516, 6.19, 23.728], [5.043, 3.228, 13.488], [9.817, 4.46, 17.997], [7.668, 4.437, 23.294], [3.707, 6.181, 23.682], [4.966, 9.718, 20.124], [0.949, 4.435, 21.921], [10.333, 2.687, 22.201], [3.652, 8.134, 19.632], [3.671, 0.935, 21.723], [6.196, 4.434, 21.912], [3.708, 2.677, 23.687], [4.632, 6.139, 20.127], [10.335, 6.187, 22.197], [1.948, 3.278, 16.569], [1.264, 2.684, 23.738], [10.14, 2.25, 16.246], [2.426, 2.324, 19.136], [6.828, 6.604, 15.378], [10.069, 2.758, 20.038], [6.169, 2.563, 17.988], [11.15, 6.11, 18.242], [2.395, 9.38, 16.26], [8.768, 0.906, 19.613], [6.198, 7.933, 21.903], [5.079, 6.182, 22.208], [3.674, 7.922, 21.722], [8.955, 2.69, 23.666], [8.769, 7.887, 19.604], [7.684, 9.634, 19.449], [4.889, 2.803, 19.903], [2.416, 7.932, 23.307], [2.414, 4.431, 23.314], [8.924, 4.436, 21.709], [10.108, 9.565, 20.101], [5.996, 6.16, 18.544], [8.924, 0.94, 21.709], [7.665, 0.937, 23.291], [10.024, 6.157, 20.067], [3.197, 4.727, 16.188], [8.955, 9.687, 23.659], [3.434, 4.261, 19.644], [7.566, 2.59, 19.675], [3.76, 0.929, 19.602], [3.672, 4.424, 21.73], [1.265, 9.684, 23.735], [5.081, 9.683, 22.2], [9.153, 7.333, 15.439], [2.416, 0.932, 23.309], [9.619, 2.796, 13.227], [0.952, 7.937, 21.913], [8.57, 4.389, 19.608], [6.516, 9.686, 23.721], [8.956, 6.19, 23.661], [2.587, 9.886, 19.346], [8.926, 7.934, 21.706], [7.586, 1.085, 17.666], [7.435, 6.201, 19.969], [6.194, 0.936, 21.906], [11.113, 2.824, 18.089], [9.009, 0.569, 16.216], [0.882, 9.504, 18.185], [10.444, 7.685, 13.186], [7.518, 7.404, 17.809], [10.306, 9.664, 16.289], [0.696, 7.968, 15.382], [7.315, 1.818, 12.494], [7.008, 4.481, 18.087], [6.454, 4.38, 14.936], [9.193, 4.756, 10.221], [8.245, 7.023, 13.421], [2.195, 6.914, 12.066], [4.336, 1.273, 11.148], [5.207, 3.388, 16.44], [7.431, 9.285, 16.156], [8.302, 3.7, 11.751], [0.932, 2.6, 14.628], [4.955, 7.897, 18.14], [8.921, 0.43, 14.235], [5.228, 1.209, 12.964], [6.209, 9.674, 17.934]]}, "run_times": ["melt and quench of 2 cells with the learned potential PET-MAD, 64 runs (164 atoms): 2,031 to 5,452 s each on 4 vCPUs (AMD EPYC, Intel Xeon).", "r²SCAN relaxation in VASP, 128 runs (164 atoms): 2,058 to 8,592 s each on 16 vCPUs (AMD EPYC, Intel Xeon).", "HSE06 single point in VASP, 4 runs (164 atoms): 1,301 to 2,022 s each on 16 vCPUs (AMD EPYC, Intel Xeon)."]}